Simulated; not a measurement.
{"material": "amorphous Ti₃₀Sc₂₅Ta₂₃Al₂₂ oxide", "family": "amorphous high-κ oxides", "design": {"base": "Ti", "second": "Sc", "second_percent": 25, "third": "Ta", "third_percent": 23, "fourth": "Al", "fourth_percent": 22, "nitrogen": 0}, "nominal_atomic_percent": {"Al": 7.64, "O": 65.28, "Sc": 8.68, "Ta": 7.99, "Ti": 10.42}, "method": "One cell of this glass, which learned potentials quenched from the melt and DFT then relaxed. One cell's values scatter about the glass's. Springs kept the hot anions from pairing. So fast a quench leaves more disorder than a real glass has, and the composition may really crystallise or unmix. VASP then calculated the cells in r²SCAN+rVV10 at one k-point, without spin. A cell counts as relaxed if no force is over 0.15 eV/Å. A learned potential proposes how the ions follow a strain or a field, and directions in which it slides are pinned. That can leave one cell's modulus a fifth too high. The moduli are Voigt's averages, an upper bound. Neighbours are counted within 1.32 times the cation's usual distance to its three nearest anions, and their means are over the cations. The mean bond length averages each kind of bond's median. The formation energy is from the elements' crystals and molecules, whose runs had their own cutoff and k-meshes, with no correction. The electrons' responses are plain r²SCAN's. The spectrum is of independent electrons on a finer mesh, with the empty bands raised by HSE06's shift. Tauc's line is fitted where α is 30,000 to 200,000 per cm, and no gap is given where it ends well below the cells' lowest transitions. The index is at 633 nm, from ε∞ in a finite field, with that spectrum's dispersion.", "check_against_measurements": {"summary": "Against measurements on dense films and bulk glasses of oxides and oxynitrides, this method's mean error, and its root-mean-square error in a change, were: density 1% low and 5% (45 cases); Young's modulus 18% low and 21% (29 cases); index 1% high and 3% (34 cases); dielectric constant κ 3% low and 37% (76 cases); Tauc gap 13% low and 23% (31 cases, and 1 with no value). Over amorphous materials of all sorts, they were 1% high and 2% for 50 bond lengths, and 1% high and 13% for 53 coordination numbers. No formation energy or thermal conductivity was compared.", "properties": {"density": {"bar": "met", "least_change_taken_as_resolved": "12%"}, "Young's modulus": {"bar": "missed, with an error in a change of 21% (23% among films), against a bar of 11% and 64% for predicting no change", "least_change_taken_as_resolved": "26%"}, "refractive index": {"bar": "missed, with an error in a change of 4.1% among films, against a bar of 3.5% and 19% for predicting no change", "least_change_taken_as_resolved": "7%"}, "dielectric constant κ": {"bar": "missed, with an error in a change of 37% (45% among films), against a bar of 15% and 90% for predicting no change", "least_change_taken_as_resolved": "57%"}, "Tauc gap": {"bar": "missed, with an error in a change of 23%, against a bar of 9% and 39% for predicting no change", "least_change_taken_as_resolved": "26%"}, "mean bond length": {"bar": "missed, with an error in a change of 2.7% among films, against a bar of 2% and 22% for predicting no change", "least_change_taken_as_resolved": "4%"}, "mean coordination number": {"bar": "missed, with an error in a change of 13% (15% among films), against a bar of 10% and 69% for predicting no change", "least_change_taken_as_resolved": "17%"}}}, "atoms_in_the_cell": {"Al": 8, "O": 64, "Sc": 8, "Ta": 8, "Ti": 10}, "density_g_per_cm3": 5.059, "youngs_modulus_gpa": 111.755, "mean_coordination": 5.588, "mean_bond_length_angstrom": 1.979, "formation_energy_ev_per_atom": -3.312, "static_dielectric_constant": 17.692, "refractive_index": 2.104, "tauc_gap_ev": 4.488, "bulk_modulus_gpa": 116.875, "shear_modulus_gpa": 41.68, "electronic_dielectric_constant": 4.253, "hse06_gap_between_levels_at_gamma_ev": 4.554, "failures": [], "structure_from_the_learned_potential": {"cubic_cell_side_angstrom": 10.521, "positions_angstrom": {"Al": [[9.652, 6.063, 6.939], [7.265, 5.047, 9.556], [1.673, 7.714, 7.093], [6.845, 1.934, 4.468], [5.724, 0.549, 1.65], [6.508, 4.141, 6.326], [7.661, 7.492, 7.959], [3.85, 3.498, 5.155]], "O": [[1.991, 1.122, 9.729], [0.299, 2.942, 3.734], [6.729, 4.253, 8.04], [6.169, 2.267, 1.153], [0.981, 8.566, 8.565], [7.862, 9.013, 4.627], [5.609, 7.94, 4.962], [0.496, 0.541, 4.324], [5.02, 3.103, 6.504], [0.195, 3.793, 8.713], [5.433, 8.302, 0.106], [5.543, 4.626, 10.159], [3.982, 5.269, 7.608], [8.65, 7.484, 6.492], [3.203, 7.629, 4.949], [10.205, 0.574, 8.927], [1.225, 5.295, 3.554], [9.429, 10.46, 6.476], [6.354, 5.704, 5.643], [7.94, 8.928, 8.814], [2.884, 9.169, 2.954], [3.614, 2.553, 1.332], [5.264, 9.46, 2.537], [2.334, 3.423, 6.375], [7.657, 1.642, 8.958], [1.617, 0.805, 6.834], [5.421, 3.051, 3.929], [7.212, 6.625, 10.37], [4.151, 10.51, 5.381], [8.458, 2.232, 3.526], [4.288, 0.17, 0.608], [6.798, 0.959, 6.074], [1.08, 1.386, 1.775], [4.832, 1.918, 8.843], [6.496, 0.675, 3.319], [3.578, 4.607, 2.484], [10.064, 9.128, 0.259], [2.748, 2.463, 4.18], [7.24, 10.468, 0.867], [7.339, 7.811, 2.247], [6.226, 5.158, 2.18], [10.092, 2.691, 6.1], [1.132, 6.04, 9.547], [0.854, 8.839, 6.068], [3.085, 7.827, 10.114], [3.4, 7.669, 7.407], [3.045, 3.599, 9.407], [4.317, 7.117, 2.006], [8.989, 4.945, 3.047], [9.203, 10.147, 2.843], [8.732, 5.933, 8.501], [9.811, 7.448, 3.761], [0.884, 6.148, 6.937], [1.838, 9.525, 0.652], [3.873, 5.276, 4.983], [0.511, 4.234, 1.15], [8.375, 3.928, 10.407], [9.428, 1.435, 0.851], [4.781, 9.822, 8.3], [9.075, 5.238, 5.54], [7.678, 3.136, 5.584], [1.537, 7.106, 1.747], [5.894, 7.237, 7.77], [9.846, 6.606, 0.656]], "Sc": [[9.934, 9.328, 4.755], [2.938, 6.344, 3.316], [1.885, 4.623, 7.987], [7.782, 6.925, 4.714], [1.972, 3.296, 2.413], [5.063, 0.782, 6.987], [8.466, 1.563, 7.098], [8.017, 8.675, 0.129]], "Ta": [[10.389, 6.136, 2.575], [4.762, 3.873, 8.62], [1.019, 7.765, 10.477], [0.491, 0.39, 0.152], [1.26, 2.047, 5.458], [10.15, 4.79, 10.154], [3.699, 8.874, 1.238], [4.595, 6.712, 6.072]], "Ti": [[3.549, 1.748, 10.243], [7.416, 9.583, 3.036], [5.136, 3.695, 2.167], [4.225, 9.164, 4.253], [6.083, 6.775, 1.343], [9.252, 3.723, 4.498], [4.633, 8.214, 8.872], [0.383, 10.136, 7.493], [10.029, 1.32, 2.877], [7.77, 1.86, 0.149]]}}, "structure_relaxed_by_dft": {"cubic_cell_side_angstrom": 10.499, "positions_angstrom": {"Al": [[9.776, 6.07, 6.996], [7.174, 4.985, 9.613], [1.865, 7.708, 6.752], [6.823, 1.956, 4.448], [5.688, 0.523, 1.69], [6.537, 4.215, 6.305], [7.723, 7.453, 7.905], [3.866, 3.511, 5.11]], "O": [[2.002, 1.097, 9.68], [0.288, 2.941, 3.704], [6.709, 4.353, 8.023], [6.117, 2.228, 1.174], [1.024, 8.517, 8.48], [7.805, 8.782, 4.634], [5.376, 8.1, 5.039], [0.488, 0.534, 4.29], [5.051, 3.16, 6.486], [0.182, 3.779, 8.668], [5.424, 8.313, 0.167], [5.501, 4.497, 10.172], [3.965, 5.292, 7.597], [8.771, 7.44, 6.478], [2.982, 7.567, 5.155], [10.158, 0.585, 8.872], [1.239, 5.267, 3.523], [9.386, 10.399, 6.459], [6.409, 5.783, 5.584], [7.956, 8.863, 8.814], [2.78, 8.967, 3.0], [3.565, 2.596, 1.303], [5.16, 9.453, 2.612], [2.362, 3.402, 6.352], [7.591, 1.642, 8.92], [1.62, 0.789, 6.828], [5.382, 3.04, 3.907], [7.143, 6.581, 10.337], [4.026, 0.118, 5.39], [8.436, 2.247, 3.508], [4.238, 0.173, 0.658], [6.801, 0.966, 6.04], [1.048, 1.416, 1.738], [4.798, 1.897, 8.789], [6.484, 0.656, 3.34], [3.555, 4.637, 2.478], [10.052, 9.121, 0.23], [2.733, 2.493, 4.13], [7.173, 10.433, 0.841], [7.325, 7.788, 2.212], [6.216, 5.126, 2.155], [10.078, 2.634, 6.067], [1.142, 5.994, 9.523], [0.841, 8.871, 5.996], [3.108, 7.815, 10.11], [3.485, 7.718, 7.47], [3.035, 3.587, 9.361], [4.311, 7.086, 2.022], [8.895, 5.092, 3.209], [9.082, 10.136, 2.905], [8.831, 5.935, 8.541], [9.914, 7.452, 3.7], [1.014, 6.16, 6.885], [1.831, 9.515, 0.643], [3.926, 5.299, 4.961], [0.384, 4.326, 1.191], [8.334, 3.896, 10.393], [9.368, 1.399, 0.84], [4.898, 9.816, 8.297], [9.17, 5.149, 5.672], [7.655, 3.167, 5.552], [1.533, 7.053, 1.678], [5.947, 7.207, 7.749], [9.787, 6.644, 0.604]], "Sc": [[9.86, 9.3, 4.744], [2.912, 6.38, 3.343], [1.901, 4.622, 7.972], [8.084, 6.673, 4.627], [1.932, 3.35, 2.387], [5.087, 0.79, 6.979], [8.479, 1.534, 7.1], [8.004, 8.622, 0.154]], "Ta": [[10.416, 6.109, 2.475], [4.746, 3.844, 8.558], [1.036, 7.767, 10.355], [0.469, 0.4, 0.113], [1.286, 2.018, 5.43], [10.058, 4.819, 10.061], [3.652, 8.845, 1.26], [4.624, 6.713, 6.109]], "Ti": [[3.542, 1.739, 10.219], [7.325, 9.49, 3.118], [5.091, 3.697, 2.132], [4.063, 9.21, 4.33], [6.051, 6.756, 1.361], [9.256, 3.697, 4.517], [4.713, 8.213, 8.874], [0.396, 10.07, 7.459], [9.988, 1.307, 2.861], [7.698, 1.785, 0.15]]}}, "run_times": ["melt and quench on the learned potential PET-MAD-S 1.6 (with VASP's single points, to correct its pressure), 6 runs (98 to 101 atoms): 4,582 to 9,138 s each on 4 vCPUs (AMD EPYC).", "r²SCAN+rVV10 relaxation in VASP, 6 runs (98 to 101 atoms): 620 to 3,118 s each on 16 vCPUs (AMD EPYC, Intel Xeon).", "r²SCAN response to a field in VASP, 4 runs (98 to 101 atoms): 882 to 2,465 s each on 16 vCPUs (AMD EPYC, Intel Xeon).", "r²SCAN+rVV10 force constants in VASP, 4 runs (98 to 101 atoms): 663 to 1,419 s each on 16 vCPUs (AMD EPYC, Intel Xeon).", "r²SCAN+rVV10 elastic constants in VASP, 6 runs (98 to 101 atoms): 934 to 3,015 s each on 16 vCPUs (AMD EPYC).", "HSE06 levels in VASP, 4 runs (98 to 101 atoms): 224 to 317 s each on 16 vCPUs (AMD EPYC).", "r²SCAN optical spectrum in VASP, 4 runs (98 to 101 atoms): 511 to 964 s each on 16 vCPUs (AMD EPYC, Intel Xeon)."]}